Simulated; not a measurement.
{"formula": "CuFeF6", "space_group": "R-3", "property": "refractive index and optical absorption", "method": {"name": "r²SCAN+U by independent particles, moved to HSE06's gap, without excitons, local fields, phonons or spin–orbit coupling", "program": "dft", "known_error": "We have no test on magnets, and in our tests on 54 other crystals with direct gaps over 1.2 eV, it missed the refractive index measured below the gap by 3% on average."}, "notes": ["In a magnet one shift for all transitions is crude, and those within an ion's own shell, which colour many such crystals, are missing.", "The onsets share the error of HSE06's gap. In our tests on 44 magnetic insulators of 3d metals, HSE06 missed the measured gap, mostly an edge of absorption, by 0.7 eV on average, and was usually too wide.", "Coordinates of k are in the reciprocal axes of the conventional cell.", "The remaining notes are on the crystal's structure and ground state.", "r²SCAN+U can choose the wrong magnetic order, or give one to a crystal that really has none."], "caution": "The crystal's structure or ground state is in some doubt; see the notes after the results.", "structure": {"cell": {"a": 4.998, "c": 13.205}, "sites": [["Cu", "3a", 0, 0, 0], ["Fe", "3b", 0, 0, 0.5], ["F", "18f", 0.0036, 0.3873, 0.7494]], "relaxed_in": "r²SCAN+U (U = 2.5 eV on Fe)", "starting_structure": "a calculated one from the Alexandria database"}, "values": {"refractive_index_at_long_wavelengths": 1.86, "electronic_permittivity": 3.46, "refractive_index_at_589_nm": 2.01, "refractive_index_at_589_nm_by_polarisation": {"across c": 2.0, "along c": 2.04}, "birefringence_at_long_wavelengths": 0.03, "birefringence_at_589_nm": 0.042, "abbe_number": 6.1, "onset_of_direct_absorption_at_1_per_μm_eV": 3.22, "onset_above_band_gap_eV": 0.16, "onset_of_direct_absorption_at_10_per_μm_eV": 3.27, "direct_absorption_at_589_nm_per_μm": 0, "efficiency_of_an_ideal_solar_cell_0.5_μm_thick_by_direct_absorption_percent": 2.6}, "ground_state": {"method": "r²SCAN+U", "program": "dft", "energy_above_hull_meV_per_atom": 0, "magnetic_order": "ferrimagnetic"}, "notes_on_the_results": {"notes": ["Every transition is moved up by 1.35 eV, which makes the least direct gap 3.21 eV, as in HSE06. The band gap in HSE06 is 3.06 eV, and without phonons nothing is absorbed between the two.", "The transition across r²SCAN+U's least direct gap, at the zone-boundary point k = (0.5, 0, 0.5), is weak: its Kane energy 2|p|²/m is 0.25 eV, as a mean over polarisations (0.38 across c and 0.00 along c). The first transition at that point whose mean Kane energy is 1 eV or more lies 0.15 eV higher. But absorption is strong just above that gap, so the transition across the least direct gap doesn't describe the edge.", "The polarisations' onsets lie close together: their spread, from where one reaches 1 per μm to where all do, is 0.04 eV.", "Up to 10 eV, the mean ε₂, smoothed, has peaks of 8.6 at 3.4 eV, 2.9 at 5.6 eV and 3.3 at 6.6 eV.", "Sunlight (AM1.5G) offers 1.6 mA/cm² above the band gap of 3.06 eV, of which a film 500 nm thick on a mirror, with no reflection at its front, absorbs 1.0 by direct transitions. With only the radiative loss of a perfect absorber with that gap, a film's efficiency would be 2.6%.", "The remaining notes are on the crystal's structure and ground state.", "The crystal has moments on Cu, which has no U, and in our tests on such compounds the gap in r²SCAN+U was typically a third of HSE06's."]}, "run_times": {"this_property": ["HSE06 single point with band energies (8 atoms, 98 k-points, bands at 4 k-points, spin-polarised): 19 s on 16 vCPUs (AMD EPYC).", "r²SCAN+U single point with independent-particle optics, 2 runs (8 atoms, 432 k-points, spin-polarised): 39 s (1 k-point for the optics, 17 empty bands) and 3.6 min (28 empty bands) on 4 vCPUs (AMD EPYC).", "Together these used 22 vCPU-minutes."]}}